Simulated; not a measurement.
{"formula": "LaAl(PO4)2", "space_group": "P-3", "property": "band gap under pressure", "method": {"name": "r²SCAN, from cells of slightly less and more volume with the shape and atoms relaxed, at 0 K", "program": "dft", "known_error": "In our tests of r²SCAN on nine mostly stiff crystals without moments, the gap's dE/d ln V was on average 1.0 eV from the measured one and its dE/dP 7 meV per GPa, though a soft crystal's error per GPa can be many times that."}, "notes": ["The remaining notes are on the crystal's structure and ground state.", "The gap in r²SCAN is typically 20 to 30% too narrow, by our tests."], "structure": {"cell": {"a": 4.871, "c": 6.766}, "sites": [["La", "1a", 0, 0, 0], ["Al", "1b", 0, 0, 0.5], ["P", "2d", "1/3", "2/3", 0.2596], ["O", "2d", "1/3", "2/3", 0.0325], ["O", "6g", 0.0856, 0.3329, 0.3266]], "relaxed_in": "r²SCAN", "starting_structure": "a calculated one from the Alexandria database"}, "values": {"gap_slope_with_pressure_meV_per_GPa": 55.6, "gap_slope_with_log_volume_eV": -3.96, "least_direct_gap_slope_with_log_volume_eV": -4.35, "hydrostatic_bulk_modulus_GPa": 71.1}, "ground_state": {"method": "r²SCAN", "program": "dft", "energy_above_hull_meV_per_atom": 24, "band_gap_eV": 4.99, "magnetic_order": "none"}, "notes_on_the_results": {"notes": ["With 2% less and more volume (steps of 0.02 in ln V), and the shape and atoms relaxed, the pressure changes by +1.50 and −1.34 GPa, which is a bulk modulus of 71.1 GPa. Each 1% of volume changes a by 0.47% and c by 0.07%.", "The r²SCAN gap changes by +81 meV when squeezed and by −77 meV when stretched, so dE/d ln V is −3.96 eV and dE/dP is 55.6 meV per GPa.", "The least direct gap changes by +89 meV when squeezed and by −85 meV when stretched, so its dE/d ln V is −4.35 eV and its dE/dP is 61.2 meV per GPa."]}, "run_times": {"this_property": ["r²SCAN relaxation in a fixed cell, 7 runs (12 atoms, 288 k-points): from 7 s (1 step) to 24 s (4 steps) on 16 vCPUs, summing to 83 s.", "r²SCAN single point with band energies, 3 runs (12 atoms, 81 k-points): from 8 s (bands at 32 k-points) to 9 s (bands at 50 k-points) on 4 vCPUs (AMD EPYC), summing to 26 s.", "Together these used 24 vCPU-minutes."]}}